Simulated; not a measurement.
{"formula": "CdZnNi2F8", "space_group": "Cmmm", "property": "refractive index and optical absorption", "method": {"name": "r²SCAN+U by independent particles, moved to HSE06's gap, without excitons, local fields, phonons or spin–orbit coupling", "program": "dft", "known_error": "We have no test on magnets, and in our tests on 54 other crystals with direct gaps over 1.2 eV, it missed the refractive index measured below the gap by 3% on average."}, "notes": ["In a magnet one shift for all transitions is crude, and those within an ion's own shell, which colour many such crystals, are missing.", "The onsets share the error of HSE06's gap. In our tests on 44 magnetic insulators of 3d metals, HSE06 missed the measured gap, mostly an edge of absorption, by 0.7 eV on average, and was usually too wide.", "The remaining notes are on the crystal's structure and ground state.", "In our tests on five chlorides and bromides, the gap in r²SCAN with a U was up to 1.5 eV too narrow. We have tested no fluoride, whose gap may be several eV too narrow.", "r²SCAN+U can choose the wrong magnetic order, or give one to a crystal that really has none."], "values": {"refractive_index_at_long_wavelengths": 1.54, "electronic_permittivity": 2.37, "refractive_index_at_589_nm": 1.55, "refractive_index_at_589_nm_by_polarisation": {"along a": 1.54, "along b": 1.54, "along c": 1.57}, "birefringence_at_long_wavelengths": 0.031, "birefringence_at_589_nm": 0.032, "abbe_number": 68, "onset_of_direct_absorption_at_1_per_μm_eV": 6.38, "onset_above_band_gap_eV": 0.99, "onset_of_direct_absorption_at_10_per_μm_eV": 6.76, "direct_absorption_at_589_nm_per_μm": 0, "efficiency_of_an_ideal_solar_cell_0.5_μm_thick_by_direct_absorption_percent": 0.0}, "structure": {"cell": {"a": 6.742, "b": 6.82, "c": 6.378}, "sites": [["Cd", "2a", 0, 0, 0], ["Zn", "2d", 0, 0, 0.5], ["Ni", "4l", 0, 0.5, 0.2581], ["F", "4i", 0, 0.3211, 0], ["F", "4j", 0, 0.3049, 0.5], ["F", "8o", 0.2052, 0, 0.2702]], "relaxed_in": "r²SCAN+U (U = 2.4 eV on Ni)", "starting_structure": "a calculated one from the Alexandria database"}, "ground_state": {"method": "r²SCAN+U", "program": "dft", "energy_above_hull_meV_per_atom": 30, "magnetic_order": "antiferromagnetic"}, "notes_on_the_results": {"notes": ["Every transition is moved up by 1.24 eV, which makes the least direct gap 5.42 eV, as in HSE06. The band gap in HSE06 is 5.39 eV, and without phonons nothing is absorbed between the two.", "The transition across r²SCAN+U's least direct gap is forbidden or nearly so: its Kane energy 2|p|²/m is under 0.01 eV. The first transition at that point whose mean Kane energy is 1 eV or more lies 1.78 eV higher.", "Direct absorption that is under 1 per μm, but can still matter in a thick piece, begins at the least direct gap of 5.42 eV.", "The polarisations' onsets lie close together: their spread, from where one reaches 1 per μm to where all do, is 0.07 eV.", "Up to 12 eV, the mean ε₂, smoothed by 0.1 eV, has peaks of 1.3 at 8.0 eV and 1.6 at 9.7 eV."]}, "run_times": {"this_property": ["HSE06 single point (24 atoms, 16 k-points, spin-polarised): 22 s on 16 vCPUs (Intel Xeon).", "r²SCAN+U single point with independent-particle optics (24 atoms, 128 k-points, 210 bands, k·p interpolation between the k-points, spin-polarised): 2.4 min on 16 vCPUs (Intel Xeon).", "r²SCAN+U single point with independent-particle optics (24 atoms, 128 k-points, 1 k-point for the optics, 60 empty bands, spin-polarised): 50 s on 16 vCPUs (Intel Xeon).", "Together these used 58 vCPU-minutes."]}}